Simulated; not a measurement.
{"formula": "LaRh2Cu4", "space_group": "I4/mmm", "property": "plasma frequency and Fermi velocity", "method": {"name": "r²SCAN", "program": "The DFT code and BoltzTraP2 26.3.1", "known_error": "In our tests on 28 metals, its plasma frequencies missed the measured ones by 13% in the median and were mostly too high, most of all in the magnets Fe and FeSn, at 1.7 and 2.6 times the measured."}, "notes": ["BoltzTraP2 interpolated the bands from 1183 irreducible k-points. The sums over the Fermi surface are at 300 K, without spin–orbit coupling. The plasma frequency is Drude's, unscreened. All electrons are taken to have one mean free path λ, which isn't calculated. Correlations that make electrons heavier are left out.", "These are the figures of the magnetic order that is given, and can change much with that order.", "The remaining notes are on the crystal's structure and ground state.", "r²SCAN can give a metal moments that are too large, or that the real one lacks, and can choose the wrong order."], "caution": "The crystal's structure or ground state is in some doubt; see the notes after the results.", "values": {"plasma_frequency_eV": 3.26, "rms_fermi_velocity_1e5_m_per_s": 3.94, "resistivity_times_mean_free_path_1e-16_ohm_m2": 20.5, "lowest_plasma_frequency_eV": 3.24, "highest_plasma_frequency_eV": 3.26, "resistivity_times_mean_free_path_along_best_axis_1e-16_ohm_m2": 20.1, "resistivity_times_mean_free_path_along_worst_axis_1e-16_ohm_m2": 20.6, "spin_polarisation_of_current_percent": 6}, "structure": {"cell": {"a": 6.436, "c": 5.138}, "sites": [["La", "2a", 0, 0, 0], ["Rh", "4d", 0, 0.5, 0.25], ["Cu", "8h", 0.3087, 0.3087, 0]], "relaxed_in": "r²SCAN", "starting_structure": "a calculated one from the Alexandria database"}, "ground_state": {"method": "r²SCAN", "program": "dft", "energy_above_hull_meV_per_atom": 111, "magnetic_order": "ferromagnetic"}, "notes_on_the_results": {"notes": ["The plasma frequency is 3.26 eV in the ab plane and 3.24 along c, with a root mean square of 3.26.", "The resistivity times λ is 20.6 × 10⁻¹⁶ Ω m² in the ab plane and 20.1 along c, with a harmonic mean of 20.5.", "The mean plasma frequency is 2.37 eV for the majority spin and 2.23 eV for the minority spin, which add in squares. In these sums the two spins have 0.16 and 0.24 states per eV and atom, with root-mean-square velocities of 4.57 and 3.47 × 10⁵ m/s. With one relaxation time, the current's spin polarisation is 6%, in favour of the majority spin.", "The remaining notes are on the crystal's structure and ground state.", "The ground state leaves out spin–orbit coupling, which is strong on Rh, and can change or remove the moments, and with them the order and any gap."]}, "run_times": {"this_property": ["r²SCAN single point with band energies, 9 runs (7 atoms, 864 k-points, spin-polarised): from 9 s (bands at 196 k-points) to 21 s (bands at 394 k-points) on 16 vCPUs, summing to 2.1 min.", "BoltzTraP2, band interpolation and Boltzmann transport, 4 runs (7 atoms): from 7 s (13 bands, 75 irreducible k-points) to 18 s (14 bands, 1,183 irreducible k-points) on 4 vCPUs (AMD EPYC), summing to 43 s.", "Together these used 36 vCPU-minutes."]}}